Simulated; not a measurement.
{"material": "amorphous SiO₂/largely crystalline HfO₂ with an oxide layer of 50% La and 50% Sc", "family": "dipole layers between amorphous silica and largely crystalline hafnia", "design": {"dopant": "La", "codopant": "Sc", "share": 50}, "added_cations_1e14_per_cm2": {"La": 3.63, "Sc": 3.63}, "method": "Learned potentials made this structure. NEP89 quenched the two films, and PET-MAD relaxed them, and then, with every mass set to 25 u, melted the middle of the stack at 5000 K, held it at 3200 K for 4.5 ps, cooled it to 1400 K in 9 ps and then to 100 K, and relaxed it. r²SCAN at 500 eV (PAW, Γ point, dipole correction) then relaxed it for up to 12 steps, towards 0.12 eV/Å. Atoms tagged 0 stayed where the potentials put them, and those tagged 2 moved as one body. The undoped stacks' and crystalline oxides' values were calculated beforehand in the DFT code, with the same PAW files. A threshold shift is the vacuum step of a blank, which is the same stack with a layer of HfO₂, less this stack's.", "check_against_measurements": "This method missed its check: for six elements, differences between mean shifts were 0.32 V off, where 0.25 was allowed and predicting no change gives 0.44. That supports a large change's direction, and not its size. The other quantities are unchecked. Measured with Sc alone, in other stacks: −0.05 V for a whole film of its oxide, with fixed charge taken out (Adachi et al., ECS Transactions 11(4), 157, 2007).", "limits": "There is no silicon channel, gate metal or fixed charge, and the layer was put at the interface by hand. The potentials have no explicit long-range electrostatics. PET-MAD's energies favour large dipoles more than r²SCAN's do, so it probably exaggerates differences between layers. The slab's free faces can set its gap. The melt's height is fixed by an assumed volume for each oxide, which the added thickness mostly repeats.", "note": "This is one small glass. Its step scatters from glass to glass by 0.6 to 1.2 V, depending on the layer, so only the mean of many is a prediction. A state's shares are as the DFT code divides it among the atoms, and another division would give other shares.", "zero_of_the_shifts": "The blank only adds HfO₂ to HfO₂, which should shift nothing, yet its vacuum step lies 0.26 ± 0.05 V from that of the stack with no layer, for an unknown cause. So the zero of these shifts is unsure by about that much, and those from the blank were mostly more negative than the measured ones.", "threshold_shift_of_all_cells_V": {"mean": -0.437, "standard_error": 0.065, "cells": 128, "mean_from_the_stack_with_no_layer": -0.172}, "r2SCAN": {"vacuum_step_hafnia_less_silica_eV": -1.54, "slab_gap_eV": 4.293, "highest_filled_state_shares": {"O": 0.95, "Si": 0.0, "Hf": 0.05, "Sc": 0.0, "La": 0.0}, "lowest_empty_state_shares": {"O": 0.37, "Si": 0.0, "Hf": 0.28, "Sc": 0.25, "La": 0.1}, "threshold_shift_V": -0.052, "largest_force_left_eV_per_angstrom": 0.09, "dopants": {"La": {"effective_coordination_number": 5.16, "oxygen_bond_angstrom": 2.399, "share_of_its_oxygens_on_Si": 0.53, "share_of_its_oxygens_on_Hf": 0.58}, "Sc": {"effective_coordination_number": 4.53, "oxygen_bond_angstrom": 2.046, "share_of_its_oxygens_on_Si": 0.28, "share_of_its_oxygens_on_Hf": 0.67}}, "Si_O_Si_bridges": 41, "oxygens_on_one_Si": 14, "O_O_bonds": 0}, "structure_from_the_learned_potentials": {"cell_angstrom": [10.5, 10.5, 29.0], "elements": "O O O Si O Si O Si O O O Si Si O Si O Si O O Si O O O Si Si O O O Si Si O Si O Si O Si O Si O Si O O Si O Si O O O O Si O O O O O O O O O O Si O Si O Si O O O O O Si O O O O O Hf O Hf Hf Hf Hf O O O O Hf O O Hf O O Hf O O Hf O O Hf O O O Hf O O O O Hf O Hf Hf O O O Hf O Hf O Hf O Hf O O Hf O O O O O O O O O O Hf Hf O Hf O Hf O O Hf O Sc La O La Sc O O Sc O O O La O O La O O O O Sc", "tags": "00010110010111000001011011011100011010101001101101001010110000110101000111112111221121212222221222112111212122122211121211122221211211212212211211111111111111111111", "positions_angstrom": [[5.747, 2.725, 7.578], [1.735, 3.892, 5.609], [0.318, 4.396, 7.756], [6.196, 3.13, 9.092], [6.294, 5.914, 7.438], [3.491, 3.72, 10.69], [2.162, 3.938, 9.797], [0.259, 4.372, 6.129], [9.318, 0.576, 5.348], [1.15, 8.527, 14.071], [5.131, 6.697, 5.342], [2.708, 8.567, 13.532], [0.954, 4.861, 9.172], [2.22, 10.066, 16.381], [8.843, 1.992, 6.008], [10.344, 5.91, 5.725], [7.461, 5.685, 8.54], [9.013, 8.357, 5.988], [1.593, 8.544, 7.712], [6.432, 7.738, 10.742], [6.5, 4.325, 5.387], [5.611, 8.793, 9.787], [0.392, 0.229, 12.355], [5.953, 2.95, 5.989], [1.558, 7.937, 9.229], [3.753, 4.909, 11.801], [3.918, 0.04, 8.575], [10.205, 4.778, 10.2], [9.815, 4.199, 11.662], [4.231, 8.937, 8.948], [9.634, 3.344, 5.518], [9.035, 6.769, 6.19], [1.346, 0.962, 8.38], [0.068, 2.676, 16.208], [6.322, 2.412, 12.911], [6.416, 5.857, 5.809], [0.363, 8.324, 10.197], [2.049, 9.017, 6.229], [6.735, 2.079, 10.22], [10.226, 0.905, 8.411], [7.086, 6.511, 9.865], [4.352, 7.884, 7.681], [3.193, 3.701, 6.338], [1.586, 6.322, 9.034], [4.157, 6.316, 12.535], [0.735, 9.336, 5.372], [2.995, 8.417, 9.856], [3.325, 2.45, 11.705], [9.304, 1.963, 7.577], [7.371, 2.363, 11.705], [8.743, 6.346, 7.762], [9.842, 10.011, 7.684], [8.437, 1.181, 12.109], [4.4, 3.028, 5.424], [7.613, 8.416, 11.559], [3.531, 5.275, 6.818], [4.834, 3.731, 9.771], [0.118, 2.75, 11.901], [7.236, 1.981, 5.673], [2.794, 10.474, 6.337], [9.833, 9.723, 6.084], [7.792, 6.409, 5.234], [9.967, 1.266, 11.558], [8.242, 3.755, 11.675], [3.943, 6.858, 6.445], [9.844, 1.024, 9.968], [7.516, 4.09, 8.857], [3.039, 9.89, 12.695], [2.828, 7.73, 5.631], [3.059, 2.506, 7.46], [2.815, 0.906, 7.689], [5.348, 7.039, 11.757], [9.144, 0.371, 19.952], [5.425, 10.45, 16.553], [9.232, 8.062, 20.091], [1.658, 5.299, 18.888], [0.435, 5.624, 23.335], [3.546, 0.09, 18.518], [2.505, 4.588, 17.307], [0.274, 1.668, 19.649], [2.186, 8.289, 22.231], [7.434, 5.625, 23.335], [6.985, 5.156, 18.494], [9.207, 7.502, 14.412], [7.435, 6.877, 21.752], [0.701, 10.487, 18.604], [9.184, 8.288, 22.233], [6.275, 7.402, 15.898], [7.432, 4.153, 21.948], [5.681, 3.037, 22.237], [0.433, 9.403, 21.948], [9.182, 4.477, 23.763], [7.435, 0.372, 23.341], [7.432, 1.626, 21.76], [7.44, 2.651, 17.924], [0.434, 0.372, 23.342], [5.689, 9.725, 23.763], [2.184, 4.475, 23.765], [8.815, 4.276, 18.015], [9.099, 2.899, 20.027], [7.437, 9.406, 21.944], [4.087, 8.142, 17.68], [7.517, 6.769, 19.64], [7.554, 0.072, 18.076], [5.679, 1.669, 23.714], [7.619, 8.083, 18.105], [2.182, 6.917, 23.703], [0.523, 6.739, 19.638], [5.684, 6.92, 23.705], [3.933, 5.625, 23.333], [4.396, 6.968, 15.926], [3.93, 4.152, 21.945], [9.182, 9.724, 23.766], [9.186, 1.667, 23.714], [2.275, 9.016, 18.24], [5.695, 0.314, 19.758], [3.76, 0.967, 16.413], [2.181, 1.665, 23.716], [9.334, 9.425, 18.506], [5.681, 4.479, 23.759], [3.988, 1.637, 19.695], [3.66, 2.633, 17.803], [3.747, 8.402, 14.737], [2.182, 3.034, 22.24], [0.434, 6.876, 21.75], [3.934, 6.877, 21.75], [2.186, 9.723, 23.761], [9.082, 3.274, 15.982], [9.186, 6.918, 23.707], [0.448, 7.973, 17.982], [2.035, 8.158, 20.059], [0.434, 1.625, 21.758], [2.142, 2.425, 20.103], [2.315, 6.185, 16.154], [9.182, 3.037, 22.239], [5.768, 9.291, 18.37], [3.931, 1.626, 21.758], [5.687, 8.289, 22.231], [5.914, 8.031, 20.004], [3.936, 0.372, 23.341], [3.938, 9.405, 21.947], [9.326, 5.587, 19.501], [7.432, 1.461, 19.64], [0.434, 4.152, 21.948], [5.62, 3.691, 17.818], [4.615, 3.377, 13.889], [4.555, 5.808, 14.045], [9.748, 8.189, 12.122], [2.262, 1.103, 12.773], [1.298, 3.701, 15.853], [0.113, 2.767, 17.88], [0.453, 9.823, 15.494], [9.226, 9.461, 16.418], [10.191, 5.33, 12.726], [3.187, 1.622, 14.578], [0.291, 5.952, 14.873], [9.187, 5.802, 16.727], [2.8, 7.2, 12.615], [7.438, 1.24, 15.982], [5.604, 2.887, 19.897], [5.543, 2.598, 15.961], [4.445, 5.113, 17.064], [0.132, 1.272, 15.445], [8.186, 7.505, 16.092]]}, "structure_after_r2SCAN": {"cell_angstrom": [10.5, 10.5, 29.0], "elements": "O O O Si O Si O Si O O O Si Si O Si O Si O O Si O O O Si Si O O O Si Si O Si O Si O Si O Si O Si O O Si O Si O O O O Si O O O O O O O O O O Si O Si O Si O O O O O Si O O O O O Hf O Hf Hf Hf Hf O O O O Hf O O Hf O O Hf O O Hf O O Hf O O O Hf O O O O Hf O Hf Hf O O O Hf O Hf O Hf O Hf O O Hf O O O O O O O O O O Hf Hf O Hf O Hf O O Hf O Sc La O La Sc O O Sc O O O La O O La O O O O Sc", "tags": "00010110010111000001011011011100011010101001101101001010110000110101000111112111221121212222221222112111212122122211121211122221211211212212211211111111111111111111", "positions_angstrom": [[5.747, 2.725, 7.578], [1.735, 3.892, 5.609], [0.318, 4.396, 7.756], [6.152, 3.196, 9.077], [6.294, 5.914, 7.438], [3.454, 3.844, 10.512], [2.087, 3.978, 9.683], [0.259, 4.372, 6.129], [9.318, 0.576, 5.348], [1.01, 8.578, 13.762], [5.131, 6.697, 5.342], [2.544, 8.715, 13.218], [0.873, 4.922, 9.16], [1.831, 10.317, 15.927], [8.843, 1.992, 6.008], [10.344, 5.91, 5.725], [7.461, 5.685, 8.54], [9.013, 8.357, 5.988], [1.593, 8.544, 7.712], [6.404, 7.789, 10.679], [6.5, 4.325, 5.387], [5.644, 8.835, 9.693], [0.209, 0.333, 12.518], [5.953, 2.95, 5.989], [1.561, 8.022, 9.243], [3.624, 5.059, 11.585], [3.918, 0.04, 8.575], [10.102, 4.812, 10.16], [9.714, 4.247, 11.628], [4.24, 8.951, 8.917], [9.634, 3.344, 5.518], [9.035, 6.769, 6.19], [1.346, 0.962, 8.38], [-0.243, 2.982, 15.83], [6.32, 2.488, 13.041], [6.416, 5.857, 5.809], [0.402, 8.606, 10.138], [2.049, 9.017, 6.229], [6.551, 2.183, 10.291], [10.226, 0.905, 8.411], [7.12, 6.537, 9.864], [4.352, 7.884, 7.681], [3.193, 3.701, 6.338], [1.452, 6.403, 9.123], [4.0, 6.461, 12.332], [0.735, 9.336, 5.372], [3.032, 8.401, 9.829], [3.36, 2.566, 11.502], [9.304, 1.963, 7.577], [7.26, 2.443, 11.745], [8.743, 6.346, 7.762], [9.842, 10.011, 7.684], [8.308, 1.239, 12.067], [4.4, 3.028, 5.424], [7.544, 8.526, 11.488], [3.531, 5.275, 6.818], [4.797, 3.929, 9.61], [0.021, 2.801, 11.858], [7.236, 1.981, 5.673], [2.794, 10.474, 6.337], [9.833, 9.723, 6.084], [7.792, 6.409, 5.234], [9.841, 1.301, 11.575], [8.142, 3.823, 11.659], [3.943, 6.858, 6.445], [9.853, 1.033, 9.983], [7.516, 4.09, 8.857], [2.859, 10.048, 12.385], [2.828, 7.73, 5.631], [3.059, 2.506, 7.46], [2.815, 0.906, 7.689], [5.296, 7.097, 11.657], [8.83, 0.687, 19.54], [5.128, 10.66, 16.138], [8.895, 8.393, 19.683], [1.279, 5.562, 18.553], [0.092, 5.938, 22.927], [3.257, 0.315, 18.113], [2.213, 4.792, 17.05], [-0.038, 1.963, 19.252], [1.843, 8.602, 21.822], [7.09, 5.939, 22.927], [6.672, 5.438, 18.142], [9.088, 7.958, 14.178], [7.092, 7.191, 21.343], [0.426, 10.768, 18.265], [8.841, 8.602, 21.825], [6.034, 7.407, 15.505], [7.089, 4.467, 21.539], [5.338, 3.351, 21.829], [0.09, 9.717, 21.539], [8.839, 4.791, 23.354], [7.092, 0.686, 22.933], [7.089, 1.94, 21.351], [7.166, 2.943, 17.534], [0.091, 0.686, 22.933], [5.345, 10.039, 23.354], [1.841, 4.789, 23.357], [8.502, 4.577, 17.676], [8.77, 3.211, 19.636], [7.094, 9.72, 21.536], [3.795, 8.42, 17.318], [7.197, 7.09, 19.23], [7.206, 0.366, 17.722], [5.336, 1.983, 23.306], [7.289, 8.399, 17.693], [1.839, 7.231, 23.295], [0.181, 7.057, 19.241], [5.341, 7.234, 23.297], [3.59, 5.938, 22.925], [4.137, 7.171, 15.681], [3.587, 4.465, 21.537], [8.839, 10.038, 23.357], [8.842, 1.981, 23.306], [1.912, 9.281, 17.768], [5.363, 0.636, 19.402], [3.452, 1.16, 16.061], [1.838, 1.979, 23.308], [9.022, 9.757, 18.083], [5.338, 4.793, 23.351], [3.649, 1.902, 19.298], [3.312, 2.86, 17.441], [3.593, 8.581, 14.413], [1.839, 3.348, 21.832], [0.09, 7.19, 21.342], [3.591, 7.191, 21.342], [1.843, 10.036, 23.352], [8.805, 3.666, 15.609], [8.843, 7.232, 23.299], [0.087, 8.251, 17.553], [1.688, 8.464, 19.634], [0.09, 1.938, 21.35], [1.815, 2.735, 19.706], [2.058, 6.447, 15.954], [8.839, 3.351, 21.831], [5.414, 9.625, 18.02], [3.588, 1.94, 21.35], [5.344, 8.602, 21.823], [5.59, 8.341, 19.616], [3.593, 0.686, 22.932], [3.595, 9.718, 21.539], [8.987, 5.905, 19.147], [7.119, 1.762, 19.242], [0.091, 4.466, 21.54], [5.336, 3.945, 17.494], [4.423, 3.575, 13.66], [4.247, 5.934, 13.855], [9.638, 7.956, 11.866], [2.144, 1.276, 12.49], [1.034, 3.98, 15.53], [-0.213, 3.045, 17.503], [0.043, 10.096, 14.825], [8.895, 9.885, 16.008], [10.055, 5.441, 12.637], [2.918, 1.861, 14.242], [0.074, 6.273, 14.79], [8.871, 6.163, 16.43], [2.671, 7.364, 12.285], [7.181, 1.522, 15.548], [5.255, 3.18, 19.502], [5.202, 2.802, 15.695], [4.136, 5.347, 16.823], [-0.246, 1.583, 15.079], [7.876, 7.832, 15.744]]}, "run_times": ["melt and quench of 2 cells with the learned potential PET-MAD, 64 runs (164 atoms): 2,180 to 5,998 s each on 4 vCPUs (AMD EPYC, Intel Xeon).", "r²SCAN relaxation, 128 runs (164 atoms): 141 to 934 s each on 16 vCPUs (AMD EPYC, Intel Xeon).", "HSE06 single point, 4 runs (164 atoms): 595 to 769 s each on 16 vCPUs (AMD EPYC, Intel Xeon)."]}